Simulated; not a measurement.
{"kind": "a ferroelectric domain wall's energy and its barrier to moving", "material": "Hf₀.₇₅Zr₀.₂₅O₂ (ordered, with one Zr in each 12-atom cell)", "phase": "the polar orthorhombic phase (Pca2₁), with its long axis a, its polar and spacer layers of oxygen stacked along b, and its polar axis c. Its non-polar parent is taken as the cubic fluorite", "condition": "on its own relaxed lattice", "wall": "head-to-tail 90° wall on (011), a twin that exchanges b and c, by the operation (a,c,b)", "domains": "B is A under the operation (a,c,b) about a cation's site of the cubic fluorite. The tetragonal pattern is the oxygen columns' alternating shift along a.", "route": "As the wall moves, each oxygen stays within its own tetrahedron of cations.", "method": "Plane-wave PAW DFT at 0 K, with no applied field and no zero-point energy, in our DFT code, whose builds are named with the runs below. The main method is r²SCAN+rVV10, on whose forces the structures were relaxed. The periodic cell has 180 sites and two walls, and is 53 Å long. Its first two vectors are the single domain's, and its third was free. The two domains were joined at a plane and relaxed, from 1 start. The learned potential PET-MAD then relaxed 15 shaken or shifted copies of one wall, and DFT tried 1 of the other forms that it found. The step is a climbing elastic band of 7 images, on which one wall moves by 3.56 Å to its next like place, everywhere at once. PET-MAD relaxed 6 starting paths, and DFT 1 of them, with steps that the potential proposed. For those starts and steps, a rough term for long-range electric fields was added to the potential. All that was done again in r²SCAN and PBEsol, each from its own relaxed crystal. The values in LDA and HSE06 are single points on the main method's structures, stretched to each one's own lattice, which tend to agree better than separate relaxations would. Our DFT code's energies are on a 3×4×1 k-mesh through Γ, where the relaxations had it shifted, at a cutoff of 540 eV (510 in HSE06). Its search for lower electronic states was on for each of those points, which were closed shells, without spin. A real wall moves far more easily, by small nuclei and with the help of heat.", "numerical_checks": "In a few early wurtzites and PbTiO₃, VASP's wall energies and barriers on the same structures lay within 3% of these. In 19 walls a search three times as wide changed no energy by over 0.1%, and lowered no barrier by over 3.4 mJ/m² (7%). In short cells of 17 wurtzites and PbTiO₃ the RPA's wall energies lay 3 to 14% over r²SCAN's, and its barriers within 9%. In AgI, CuI and CuBr its energies were 25 to 290% higher, and its barriers up to 41%. In nine fluorites its energies lay within 3%, but for the Pbca wall's, which were about 10 mJ/m² (35 to 71%) lower, and its barriers were up to 54% higher. In longer cells GaN's values moved by under 1%, and the energy and barrier of PbTiO₃'s 90° wall by 1.5 and 11%.", "series": ["Domain walls in Hf₀.₇₅Zr₀.₂₅O₂ (ordered, with one Zr in each 12-atom cell), on its own relaxed lattice, changing the wall", "The head-to-tail 90° wall on (011), a twin that exchanges b and c, by the operation (a,c,b), moving so that each oxygen stays within its own tetrahedron of cations, in crystals of the fluorite family on their own lattices, changing the crystal"], "lab_check": "No measured wall energy, barrier or binding energy was found for HfO₂ or ZrO₂, so these values are unchecked. Of the first twelve 180° walls calculated in Hf₀.₅Zr₀.₅O₂, the main method's lowest is the one that is locally Pbca, which is the one that has been imaged (PMC8814215). That is a weak test, since earlier calculations agree. A preprint's line scans find more La at two of HfO₂'s walls than in the domains (arXiv:2603.15041), and our mark, set beforehand, was that La paired with a vacancy binds by over 0.05 eV at more than half of the walls. It does so at four of the six that were calculated, one of them by only 0.07 eV, and the other two give no binding, since the vacancy hops. That too is weak, as it tests only a sign, and our rule for telling a hop was settled after those runs.", "wall_energy_mJ_per_m2": {"r²SCAN+rVV10": 351.4, "r²SCAN": 323.4, "PBEsol": 316.7, "LDA": 349.6, "HSE06": 306.4}, "barrier_to_one_step_mJ_per_m2": {"r²SCAN+rVV10": 12.8, "r²SCAN": 11.6, "PBEsol": 15.8, "LDA": 17.6, "HSE06": 10.1}, "agreement": "The methods agree on the sign of the wall's energy, and span 13% of the largest value. The methods agree on the sign of the barrier, and span 43% of the largest value.", "frame": "The wall lies in the xy plane, with the domain A above it and B below, and a step moves it upwards, so that B grows. From the non-polar parent, A's cations are shifted against its anions towards +x, and B's towards −x, and at a 90° wall both towards +z as well. A row is a line of atoms along x.", "in_r²SCAN+rVV10": {"single_domain": {"lattice_Å": {"a": 5.241, "b": 5.028, "c": 5.053}, "change_of_polarisation_as_the_wall_passes_by_Berry_phases_µC_per_cm2": 76.6}, "expansion_across_the_wall_pm": 10, "offset_of_A's_cation_lattice_from_B's_along_x_and_y_pm": [33, -8], "rows_across_the_wall": {"columns": "element, height above the wall (Å), shift along x (Å) from the middle of its four cations in the cubic parent", "rows": ["O -8.4 0.404", "O -8.4 0.007", "O -6.6 0.405", "O -6.6 0.010", "O -4.8 0.382", "O -4.8 0.007", "O -3.1 0.335", "O -3.1 0.025", "O -1.3 0.213", "O -1.3 -0.023", "O 0.5 -0.121", "O 0.5 0.025", "O 2.3 -0.301", "O 2.3 -0.002", "O 4.1 -0.377", "O 4.1 -0.002", "O 5.8 -0.395", "O 5.8 -0.004", "O 7.6 -0.407", "O 7.6 -0.007"]}, "bonds_and_charges": {"about": "An ion's neighbours are the counter-ions within 1.27 times the mean of its three shortest bonds.", "in_a_domain": {"Zr": {"ions_by_number_of_neighbours": {"7": 1}, "shortest_mean_longest_bond_Å": [2.033, 2.158, 2.251], "least_and_most_Bader_charge": [2.69, 2.69]}, "Hf": {"ions_by_number_of_neighbours": {"7": 3}, "shortest_mean_longest_bond_Å": [2.027, 2.143, 2.232], "least_and_most_Bader_charge": [2.73, 2.73]}, "O": {"least_and_most_Bader_charge": [-1.37, -1.35]}}, "within_2.9_Å_of_the_wall": {"Zr": {"ions_by_number_of_neighbours": {"7": 2}, "shortest_mean_longest_bond_Å": [2.019, 2.158, 2.361], "least_and_most_Bader_charge": [2.69, 2.7]}, "Hf": {"ions_by_number_of_neighbours": {"6": 1, "7": 3}, "shortest_mean_longest_bond_Å": [2.004, 2.149, 2.352], "least_and_most_Bader_charge": [2.72, 2.74]}, "O": {"least_and_most_Bader_charge": [-1.38, -1.33]}}, "the_same_at_the_top_of_the_step": {"Hf": {"ions_by_number_of_neighbours": {"6": 1, "7": 4}, "shortest_mean_longest_bond_Å": [2.011, 2.153, 2.475], "least_and_most_Bader_charge": [2.72, 2.74]}, "O": {"least_and_most_Bader_charge": [-1.38, -1.32]}, "Zr": {"ions_by_number_of_neighbours": {"7": 1}, "shortest_mean_longest_bond_Å": [2.042, 2.157, 2.306], "least_and_most_Bader_charge": [2.7, 2.7]}}}, "step": {"wall's_area_in_the_cell_Å2": 37.4, "images'_energies_meV": [0, 6, 15, 24, 30, 29, 17, 7, 0], "share_of_the_step's_dipole_by_formal_charges": [0.0, 0.11, 0.23, 0.35, 0.52, 0.6, 0.78, 0.9, 1.0], "furthest_move": "O, by 0.57 Å", "order": "The cell's 3 moving rows go together.", "field_that_would_tilt_every_image_below_the_start_to_first_order_MV_per_cm": 1.1}}, "in_r²SCAN": {"lattice_Å": {"a": 5.256, "b": 5.04, "c": 5.068}, "change_of_polarisation_as_the_wall_passes_by_Berry_phases_µC_per_cm2": 73.8}, "in_PBEsol": {"lattice_Å": {"a": 5.235, "b": 5.026, "c": 5.049}, "change_of_polarisation_as_the_wall_passes_by_Berry_phases_µC_per_cm2": 77.1}, "band_edges": {"about": "On the k-mesh, with the potentials lined up in the middles of the domains. The twins' steps in the potential leave a field in each domain, which moves the edges too.", "r²SCAN+rVV10": {"gap_of_a_single_domain_eV": 4.696, "gap_of_the_cell_with_walls_eV": 4.634, "shifts_of_its_valence_and_conduction_edges_eV": [0.06, -0.01], "rise_of_an_electron's_potential_energy_from_B_to_A_eV": 0.13}, "HSE06": {"gap_of_a_single_domain_eV": 5.818, "gap_of_the_cell_with_walls_eV": 5.751, "shifts_of_its_valence_and_conduction_edges_eV": [0.06, 0.0], "rise_of_an_electron's_potential_energy_from_B_to_A_eV": 0.14}}, "structure_in_r²SCAN+rVV10": {"about": "The atoms within 5.5 Å of the plane where the domains were joined, in Å.", "cell": [[7.129, 0.0, 0.0], [0.0, 5.241, 0.0], [3.581, -0.153, 53.634]], "atoms": ["Zr 3.177 0.174 -4.440", "Hf -0.519 -0.127 -4.561", "O 1.970 1.949 -4.651", "O 5.027 1.444 -4.366", "O 1.457 4.549 -5.096", "O 4.789 4.052 -4.639", "Hf 1.391 2.524 -2.675", "Hf 4.851 2.764 -2.749", "O 3.244 1.200 -2.572", "O 0.103 0.794 -2.881", "O 3.068 3.818 -2.854", "O -0.341 3.400 -3.279", "Zr -0.350 0.150 -0.866", "Hf 3.041 -0.136 -0.959", "O 5.406 1.839 -1.025", "O 1.372 1.519 -0.869", "O 5.031 4.430 -1.298", "O 1.274 4.133 -1.204", "Hf 5.124 2.708 0.872", "Hf 1.528 2.474 0.959", "O 6.781 1.117 1.007", "O 3.129 0.854 0.809", "O 6.945 3.708 0.782", "O 3.256 3.400 0.331", "Zr 3.373 0.151 2.777", "Hf 6.982 -0.204 2.631", "O 1.497 1.430 2.769", "O 4.673 1.865 2.634", "O 1.726 4.059 2.513", "O 5.041 4.450 2.139", "Hf 1.692 2.763 4.421", "Hf 5.164 2.431 4.579", "O 3.274 1.192 4.633", "O 6.386 0.686 4.356", "O 3.549 3.786 4.359", "O 6.860 3.315 3.898"]}, "run_times": ["r²SCAN+rVV10 relaxation of the unit cell in our DFT code, with starts or steps proposed by the learned potential PET-MAD, and its Berry phases (12 atoms): 70 s on 8 vCPUs (AMD EPYC).", "r²SCAN+rVV10 relaxations and elastic bands of a clean wall in our DFT code, with starts or steps proposed by the learned potential PET-MAD and a rough term for long-range fields (180 atoms): 6,384 s on 16 vCPUs (Intel Xeon).", "r²SCAN+rVV10 single points in our DFT code, with a search for lower electronic states (180 atoms): 1,478 s on 16 vCPUs (Intel Xeon).", "LDA relaxation of the unit cell in our DFT code, with starts or steps proposed by the learned potential PET-MAD, and its Berry phases (12 atoms): 78 s on 8 vCPUs (AMD EPYC).", "LDA single points in our DFT code, with a search for lower electronic states (180 atoms): 512 s on 16 vCPUs (AMD EPYC).", "HSE06 relaxation of the unit cell in our DFT code, with starts or steps proposed by the learned potential PET-MAD (12 atoms): 181 s on 8 vCPUs (Intel Xeon).", "HSE06 single points in our DFT code, with a search for lower electronic states (180 atoms): 13,827 s on 60 vCPUs (Intel Xeon).", "r²SCAN relaxation of the unit cell in our DFT code, with starts or steps proposed by the learned potential PET-MAD, and its Berry phases (12 atoms): 200 s on 8 vCPUs (AMD EPYC).", "r²SCAN relaxations and elastic bands of a clean wall in our DFT code, with starts or steps proposed by the learned potential PET-MAD and a rough term for long-range fields (180 atoms): 7,420 s on 16 vCPUs (AMD EPYC).", "r²SCAN single points in our DFT code, with a search for lower electronic states (180 atoms): 1,301 s on 16 vCPUs (Intel Xeon).", "PBEsol relaxation of the unit cell in our DFT code, with starts or steps proposed by the learned potential PET-MAD, and its Berry phases (12 atoms): 93 s on 8 vCPUs (AMD EPYC).", "PBEsol relaxations and elastic bands of a clean wall in our DFT code, with starts or steps proposed by the learned potential PET-MAD and a rough term for long-range fields (180 atoms): 3,799 s on 16 vCPUs (AMD EPYC).", "PBEsol single points in our DFT code, with a search for lower electronic states (180 atoms): 635 s on 16 vCPUs (Intel Xeon)."]}